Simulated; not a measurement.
{"formula": "LiCoAlF6", "space_group": "P4_2nm", "property": "relaxed structure and formation energy", "method": {"name": "r²SCAN+U (U = 2.3 eV on Co)", "program": "dft", "known_error": "On oxides and halides with a U in our tests, it missed measured formation enthalpies by 0.03 eV per atom and volumes by 1% on average. Its competing phases and elements may have used any of our builds. Put on one zero, their energies agreed within 0.13 meV per atom in nine of ten, but about one magnetic run in fifty ended in another state."}, "notes": ["A learned potential took the relaxation's first steps, and DFT finished it. No distortion of lower symmetry was looked for, except any that an order of spins or orbitals brings, so the crystal may be unstable against one.", "The hull is built from a list of measured and predicted phases of these elements, in the same method. Most of those were relaxed by a learned potential and then loosely by DFT, which in a few left the potential's cell as it was.", "The energies of the metals with a U, and of O₂, F₂ and Cl₂, each have a shift that is fitted to measured formation enthalpies.", "In our tests on fluorides of Cr and Co, the method favoured the metal's higher valence by about 0.2 eV per metal atom, which bears on the energy above the hull.", "A label such as F1 counts that element's sites, in the structure's order.", "The formation energy is relative to bcc Li, Co's fitted energy, fcc Al and F₂'s fitted energy.", "Our list of phases has no other structure of this formula, so none was compared.", "Its gap is called direct or indirect in the zone of the magnetic cell, which is twice as large as the crystal's primitive cell and folds its bands.", "In our tests on five chlorides and bromides, the gap in r²SCAN with a U was up to 1.5 eV too narrow. We have tested no fluoride, whose gap may be several eV too narrow.", "r²SCAN+U can choose the wrong magnetic order, or give one to a crystal that really has none."], "caution": "Some of these results are doubtful; see the notes after them.", "values": {"formation_energy_eV_per_atom": -3.233, "energy_above_hull_meV_per_atom": 0, "band_gap_eV": 4.11, "gap_is_direct": true, "least_direct_gap_eV": 4.11, "density_g_per_cm3": 3.71, "volume_Å3_per_atom": 10.28, "magnetic_order": "antiferromagnetic", "kind_of_order_is_decided_in_this_method": false, "net_moment_μB_per_formula_unit": 0.0, "dimensions_of_bonding": 3, "is_polar": true, "nearest_neighbours_Å": {"Al–F": 1.81, "Li–F": 2.0, "Co–F": 2.02}, "neighbours": {"Li": "6 F (2 at 2.00, 2 at 2.02 and 2 at 2.03 Å) [LiF₆ octahedron, angles 73 to 99°]", "Co": "6 F (2 at 2.02, 2 at 2.04 and 2 at 2.06 Å) [CoF₆ octahedron, angles 73 to 100°]", "Al": "6 F (2 at 1.81 and 4 at 1.82 Å) [AlF₆ octahedron, angles 84 to 96°]", "F1": "1 Al at 1.81 Å, 1 Li at 2.00 Å and 1 Co at 2.06 Å", "F2": "1 Al at 1.82 Å, 1 Co at 2.02 Å and 1 Li at 2.03 Å", "F3": "1 Al at 1.82 Å, 1 Li at 2.02 Å and 1 Co at 2.04 Å"}, "shortest_distances_of_other_pairs_Å": {"Li–Co": 2.92, "Li–Al": 2.98, "Co–Al": 2.99}, "lowest_mixture_of_other_formulas": [{"formula": "Li3AlF6", "space_group": "C2/c", "share_of_atoms": 0.37, "formation_energy_eV_per_atom": -3.488, "structure_is_from": "the Materials Project"}, {"formula": "CoF2", "space_group": "P4_2/mnm", "share_of_atoms": 0.333, "formation_energy_eV_per_atom": -2.363, "structure_is_from": "the Materials Project"}, {"formula": "AlF3", "space_group": "R-3c", "share_of_atoms": 0.296, "formation_energy_eV_per_atom": -3.886, "structure_is_from": "the Materials Project"}], "energy_above_that_mixture_meV_per_atom": -2}, "structure": {"cell": {"a": 4.562, "c": 8.894}, "sites": [["Li", "2a", 0, 0, 0], ["Co", "2a", 0, 0, 0.3288], ["Al", "2a", 0, 0, 0.6647], ["F", "4c", 0.1905, 0.1905, 0.5146], ["F", "4c", 0.1877, 0.1877, 0.8169], ["F", "4c", 0.2185, 0.2185, 0.1626]], "relaxed_in": "r²SCAN+U (U = 2.3 eV on Co)", "before_relaxation": {"source": "a guess, made by putting other elements into a known structure and scaling its cell", "space_group": "P4_2nm", "cell": {"a": 4.639, "c": 9.084}, "sites": [["Li", "2a", 0, 0, 0], ["Co", "2a", 0, 0, 0.3299], ["Al", "2a", 0, 0, 0.6651], ["F", "4c", 0.1917, 0.1917, 0.5058], ["F", "4c", 0.1939, 0.1939, 0.823], ["F", "4c", 0.2076, 0.2076, 0.1663]]}}, "notes_on_the_results": {"notes": ["The lowest orders that were compared lie within 1 meV per magnetic atom of each other, so in this method the crystal would order only below about 10 K, if at all, unless other pairs of spins couple more strongly.", "Through its 6 F, Li shares edges with 1 Co and 1 Al, and corners with 4 Co and 4 Al. Through its 6 F, Co shares edges with 1 Li and 1 Al, and corners with 4 Li and 4 Al. Through its 6 F, Al shares edges with 1 Li and 1 Co, and corners with 4 Li and 4 Co.", "The magnetic order is undecided, since the lowest states are too close to rank with confidence.", "Occupations of the d shells' natural orbitals, out of 1 for each spin, with U = 2.3 eV on Co: Co, majority 1.00 × 5 and minority 1.00 × 2, 0.08 × 2, 0.03.", "The electrons with a U may settle in several states, and this is the lowest that a search found in this cell."]}, "run_times": {"relaxation_and_ground_state": ["The learned potential PET-OMat, first guess at the structure, which DFT may not use (18 atoms): 6 s on 4 vCPUs (Intel Xeon).", "r²SCAN+U single point, 12 runs: from 5 s (18 atoms, 75 k-points, light settings) to 40 s (18 atoms, 192 k-points, spin-polarised) on 4 vCPUs (Intel Xeon), summing to 4.8 min.", "r²SCAN+U single point, 5 runs (spin-polarised): from 11 s (36 atoms, 32 k-points, light settings) to 48 s (36 atoms, 96 k-points) on 16 vCPUs (Intel Xeon), summing to 1.9 min.", "r²SCAN+U search for the lowest filling of the orbitals, 2 runs (spin-polarised, light settings): 24 s (36 atoms, 8 k-points) and 2.2 min (18 atoms, 18 k-points) on 4 vCPUs (Intel Xeon).", "r²SCAN+U relaxation (18 atoms, 75 k-points, spin-polarised, 5 steps): 18 s on 16 vCPUs (Intel Xeon).", "r²SCAN+U single point with band energies, 2 runs (36 atoms, 96 k-points, spin-polarised): 55 s (bands at 23 k-points) and 98 s (bands at 71 k-points) on 16 vCPUs (Intel Xeon).", "Together these used 1.8 vCPU-hours."]}}